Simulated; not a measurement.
{"formula": "La5Rh4Si10", "space_group": "P4/mbm", "property": "electric field gradients and quadrupole couplings", "method": {"name": "r²SCAN", "program": "dft", "known_error": "In our tests on 74 crystals, 83 quadrupole couplings of various elements lay typically 10% from the measured ones, and within 25% four times in five, though small ones can be far off."}, "notes": ["The gradients are for atoms at rest. Vzz is the tensor's principal value of largest size. A coupling is the size of eQVzz/h, for the isotope's tabulated quadrupole moment Q (Stone, IAEA, INDC(NDS)-0833, 2021). A site's number counts its element's sites in the structure's order."], "caution": "Some of these results are doubtful; see the notes after them.", "values": {"sites": {"La1": {"Vzz_1e21_V_per_m2": 6.01, "asymmetry": 0.0, "Vzz_axis": "along c", "isotope": "139La", "quadrupole_coupling_size_MHz": 30.0, "highest_NQR_line_MHz": 6.42}, "La2": {"Vzz_1e21_V_per_m2": -4.58, "asymmetry": 0.84, "Vzz_axis": "at right angles to c", "isotope": "139La", "quadrupole_coupling_size_MHz": 22.8, "highest_NQR_line_MHz": 4.52}, "La3": {"Vzz_1e21_V_per_m2": 7.14, "asymmetry": 0.64, "Vzz_axis": "at right angles to c", "isotope": "139La", "quadrupole_coupling_size_MHz": 35.6, "highest_NQR_line_MHz": 7.29}, "Rh": {"Vzz_1e21_V_per_m2": -1.19, "asymmetry": 0.74}, "Si1": {"Vzz_1e21_V_per_m2": 1.67, "asymmetry": 0.35}, "Si2": {"Vzz_1e21_V_per_m2": -4.38, "asymmetry": 0.14}, "Si3": {"Vzz_1e21_V_per_m2": 6.28, "asymmetry": 0.05}}}, "structure": {"cell": {"a": 12.974, "c": 4.43}, "sites": [["La", "2a", 0, 0, 0], ["La", "4h", 0.1105, 0.6105, 0.5], ["La", "4h", 0.3204, 0.8204, 0.5], ["Rh", "8i", 0.022, 0.2425, 0], ["Si", "4g", 0.4336, 0.9336, 0], ["Si", "8i", 0.1579, 0.7972, 0], ["Si", "8j", -0.0109, 0.1665, 0.5]], "relaxed_in": "r²SCAN", "starting_structure": "a guess, made by putting other elements into a known structure and scaling its cell"}, "ground_state": {"method": "r²SCAN", "program": "dft", "energy_above_hull_meV_per_atom": 160, "magnetic_order": "none"}, "notes_on_the_results": {"notes": ["At Rh, Si1, Si2 and Si3, a coarser mesh of k-points may change the gradient by up to a quarter, or by 0.04 × 10²¹ V/m² where it is small.", "Where the asymmetry is near 1, Vzz's sign and axis say little."]}, "run_times": {"this_property": ["r²SCAN single point with electric field gradients, 2 runs (38 atoms): 35 s (80 k-points) and 44 s (144 k-points) on 16 vCPUs (Intel Xeon)."]}}